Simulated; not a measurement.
{"property": "adsorption energy", "adsorbate": "SiMe3Cl", "adsorbate_name": "chlorotrimethylsilane", "adsorbate_formula": "C3H9ClSi", "surface": "bare α-MoO₃(010)", "series": ["Adsorption of trimethylsilyl compounds, Me3SiX, on bare α-MoO₃(010), changing the group X", "Adsorption of SiMe3Cl on bare oxides, changing the oxide"], "definition": "The energy of the slab with one adsorbate, less those of the relaxed clean slab and the free adsorbate, so that a negative one means binding. It has no zero-point, thermal or spin–orbit term.", "method": "Plane-wave PAW DFT, with a dipole correction and Gaussian smearing of 0.01 eV, extrapolated to none. r²SCAN+rVV10 relaxed the slabs at a cutoff of 570 eV with a shifted 2×2 mesh. rev-vdW-DF2, RPBE-D3, HSE06-D3 and ωB97M-V are self-consistent single points on those structures, at 510 eV (570 for ωB97M-V). D3 is the dftd3 library's, with zero damping for RPBE and Becke–Johnson damping for HSE06. The free adsorbate is in a box, at Γ, relaxed from a conformer that the learned potential OrbMol chose. The DFT code's cutoffs are the middle of a smooth edge, and its single points have its search for lower electronic states. The slab's runs have no spin, and that with the adsorbate was tested for a magnetic state.", "slab": "The slab was cut from the bulk crystal, with one double layer of octahedra, of which the lower Mo and two in three of their O are held. Its cell has 54 O and 18 Mo, and one adsorbate on one side, which is 0.77 per nm².", "search": "The learned potential PET-MAD with D3 and another learned potential proposed poses from 240 starts and 48 further moves. DFT took a few steps in 13 trials, and went on to relax 6. The search was for the whole molecule, and didn't look for its reactions, whose products may lie much lower. Starts were put in contact, so a barrier may lie between the gas and a structure here.", "known_errors": "Against 25 measured energies of small molecules on bare MgO, TiO₂ and ZnO, r²SCAN+rVV10 passed our check. It missed them by 0.12 eV on average (20% of their mean), always binding too strongly, and changes between like cases by 0.08 eV (23%). The other methods' errors in the energies were 9% in rev-vdW-DF2, 17% in RPBE-D3, 24% in HSE06-D3 and 19% in ωB97M-V. None of those adsorbates had Cl or Si, so this case counts as unchecked. In 76 adsorptions of molecules on silicon and, less often, its oxide and nitride, mostly weak ones, the mean differences from our values corrected to CCSD(T) were 8% (0.05 eV) for r²SCAN+rVV10, 10% for rev-vdW-DF2, 12% for ωB97M-V, 15% for RPBE-D3 and 17% for HSE06-D3. In 70 random cases, two searches that were at least as thorough as this one differed by over 0.05 eV in five (by up to 1.2 eV, or about 50%), and in a sixth only one of them found a minimum with the molecule whole. So a lower structure is missed in a few per cent or more. In 25 cases, 1.3 to 2 times the area moved the energy by 0.02 eV on average (1%), and 0.19 at most. In 27 cases on nine crystalline faces, a slab half as thick again moved it by 0.01 eV on average (1%) and 0.08 at most, but on rutile TiO₂(110) the thickness moved it by up to 0.3 eV (12%).", "notes": ["The face's indices are those of the setting Pbnm. The slab is one sheet, which is too thin for a step that removes Mo."], "adsorption_energy_eV": {"r²SCAN+rVV10": -0.35, "rev-vdW-DF2": -0.28, "RPBE-D3": -0.32, "HSE06-D3": -0.4, "ωB97M-V": -0.37}, "agreement": "The 5 functionals agree on the sign. They span 0.12 eV, or 34% of r²SCAN+rVV10's value.", "lower_product_from_another_start": {"about": "So in r²SCAN+rVV10 the whole adsorbate is at best metastable. The barrier to this wasn't calculated and may be high, and other products may lie lower.", "binding": "It is split into C2H6ClSi (bonded to the surface's O) and CH3O (with O from the slab, with no bond to the surface). Within the adsorbate 1 Si–C bond opened. Within the slab 1 Mo–O bond opened.", "energy_from_the_same_zero_eV": {"r²SCAN+rVV10": -0.61, "rev-vdW-DF2": -0.31, "RPBE-D3": -0.07, "HSE06-D3": -0.78, "ωB97M-V": -0.74}}, "in_r²SCAN+rVV10": {"geometry": {"about": "A bond here is a distance within 0.4 Å of the sum of two covalent radii, or 0.3 Å with H.", "binding": "No atom of it is within bonding distance of the surface, and it has no ordinary hydrogen bond.", "pair_that_comes_nearest_to_a_bond_ang": {"adsorbate Cl to surface O": 3.19}, "height_of_its_lowest_Cl_over_the_outermost_O_ang": 1.72, "its_most_changed_bonds_free_and_adsorbed_ang": {"Si–Cl": [[2.081, 2.094]]}, "largest_move_in_the_slab_but_for_H_ang": {"O": 0.12}, "shortest_distance_to_its_periodic_images_ang": 7.03}, "parts_of_the_energy_eV": {"straining_the_slab": 0.02, "straining_the_adsorbate": 0.01, "joining_the_two_in_those_shapes": -0.38}, "rVV10's_term_within_the_whole_eV": -0.28, "bader_charges_e": {"net_on_the_adsorbate's_atoms": 0.04}, "dipole_of_the_free_adsorbate_debye": 2.26, "shift_of_the_vacuum_level_on_adsorption_eV": -0.47, "structure": {"about": "In Å, from the slab's nearest atom, with z along the outward normal.", "cell_ang": [[11.036, 0.0, 0.0], [0.0, 11.71, 0.0], [0.0, 0.0, 27.0]], "adsorbate": ["Si 0.11 -1.71 2.97", "C -1.46 -2.19 2.07", "H -2.32 -1.89 2.67", "H -1.54 -1.69 1.11", "H -1.51 -3.26 1.91", "C 0.13 0.09 3.41", "H -0.68 0.32 4.10", "H 1.07 0.36 3.89", "H 0.02 0.72 2.52", "C 0.36 -2.79 4.46", "H 1.28 -2.53 4.98", "H -0.47 -2.66 5.16", "H 0.41 -3.84 4.18", "Cl 1.75 -2.07 1.71"], "nearest_atoms_of_the_slab": ["O 0.00 0.00 0.00", "O 0.02 -4.11 -0.02", "O -3.62 -0.10 -0.01", "O -3.62 -4.02 -0.01", "O 3.77 -4.04 -0.01", "O 3.78 -0.07 0.01", "O 0.05 -2.11 -1.81", "O -1.79 -0.24 -2.21", "Mo 0.05 0.07 -1.66", "O -3.62 -2.11 -1.88", "Mo 0.05 -3.85 -1.66", "Mo -3.62 0.06 -1.67"]}}, "orbital_levels_from_the_vacuum_eV": {"about": "A thin slab's edges differ from a thick crystal's, and may be those of either face. An empty level within 1.2 eV of the vacuum is left out.", "r²SCAN+rVV10": {"clean_slab_over_the_whole_zone": {"highest_filled": -8.9, "lowest_empty": -6.58}, "free_adsorbate": {"highest_filled": -7.3}, "clean_slab_on_the_mesh": {"highest_filled": -9.01, "lowest_empty": -6.4}, "with_the_adsorbate_on_the_mesh": {"highest_filled": -7.24, "lowest_empty": -5.93, "shares_of_those_on_the_adsorbate": [0.98, 0.0]}}, "HSE06": {"clean_slab_over_the_whole_zone": {"highest_filled": -9.62, "lowest_empty": -6.35}, "free_adsorbate": {"highest_filled": -7.95}, "clean_slab_on_the_mesh": {"highest_filled": -9.74, "lowest_empty": -6.15}, "with_the_adsorbate_on_the_mesh": {"highest_filled": -7.85, "lowest_empty": -5.7, "shares_of_those_on_the_adsorbate": [0.98, 0.0]}}}, "runs_below": "They are those on the slab with its adsorbate, and any that ran out of memory. The references' had like inputs, and are left out with their warnings. The first steps were stopped after six on purpose, which the DFT code can call a failure.", "run_times": ["relaxations with a learned potential, and not DFT (86 atoms): 25 s on one shared H100.", "search for poses with the learned potential PET-MAD-S 1.6.0 and D3 (86 atoms): 1,358 s on 16 vCPUs (AMD EPYC).", "r²SCAN+rVV10 first steps from several poses in the DFT code, 4 runs (86 atoms): 738 to 1,009 s each on 8 vCPUs (Intel Xeon).", "r²SCAN+rVV10 relaxation, 7 runs (86 atoms): 99 to 1,479 s each on 8 vCPUs (Intel Xeon).", "r²SCAN+rVV10 single point, 4 runs (86 atoms): 321 to 1,400 s each on 8 vCPUs (AMD EPYC, Intel Xeon).", "rev-vdW-DF2 and RPBE single points, 2 runs (86 atoms): 241 to 980 s each on 8 vCPUs (Intel Xeon).", "run in the DFT code that needed more memory, 2 runs: 1,002 to 2,737 s each on 8 vCPUs (AMD EPYC, Intel Xeon).", "HSE06 single point (86 atoms): 699 s on 16 vCPUs (Intel Xeon).", "ωB97M-V single point (86 atoms): 3,511 s on 16 vCPUs (Intel Xeon).", "run in the DFT code that needed more memory, 2 runs: 1,142 to 7,641 s each on 16 vCPUs (AMD EPYC, Intel Xeon).", "HSE06 single point (86 atoms): 1,710 s on 32 vCPUs (Intel Xeon).", "ωB97M-V single point (86 atoms): 4,634 s on 32 vCPUs (Intel Xeon)."]}